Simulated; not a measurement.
{"formula": "MnS2", "space_group": "P-3m1", "property": "phonon spectrum", "method": {"name": "harmonic phonons by finite displacements in r²SCAN+rVV10", "program": "The DFT code for the forces and phonopy 4.13 for the interpolation, with our own scripts for the force constants and sums", "known_error": "In our tests of r²SCAN on magnetic insulators, mostly with a U, the highest optical frequency at Γ, without any longitudinal shift, was typically 1% from the measured one and at worst 35% (17 crystals), and the entropy, which lacks the spins' part, up to 22% too low (4)."}, "notes": ["The force constants are from frozen waves at 8 distinct wavevectors, on a superlattice that is at least 6 Å across.", "In its magnetic state the force constants repeat in a cell 2 times the primitive one, in which modes are counted.", "The modes are counted in a larger cell than the crystal's primitive one, and each wave holds several of the crystal's own. So Γ, the zone's boundary and a wave that doubles the cell are here the larger cell's, and no frequency counts as the crystal's value at one of those.", "The sums over the modes are given whether or not the crystal survives to each temperature, and leave out anharmonicity, thermal expansion and the spins' part.", "An instability between the calculated wavevectors could be missed, as could a weak one to a uniform strain.", "The Debye temperature is that of a Debye spectrum with the same mean frequency, and can lie far from the usual one, which rests on the sound waves.", "Wavevectors q are in the reciprocal axes of the conventional cell.", "The remaining notes are on the crystal's structure and ground state.", "A non-collinear magnetic order, of which none was calculated, may be lower.", "Without a U, the gap in r²SCAN+rVV10 of a compound with moments on an open d shell can be several times too narrow.", "r²SCAN+rVV10 can choose the wrong magnetic order, or give one to a crystal that really has none."], "caution": "Some of these results are doubtful; see the notes after them.", "structure": {"cell": {"a": 3.334, "c": 5.682}, "sites": [["Mn", "1a", 0, 0, 0], ["S", "2d", "1/3", "2/3", 0.2323]], "relaxed_in": "r²SCAN+rVV10", "starting_structure": "a calculated one from the Open Quantum Materials Database"}, "values": {"has_imaginary_modes": false, "highest_frequency_cm-1": 399, "dispersion_in_the_larger_cell_cm-1": {"(ζ, 0, 0)": {"ζ = 0": [0, 0, 0, 145, 148, 197, 256, 261, 266, 267, 272, 282, 307, 317, 321, 331, 366, 393], "ζ = 1/8*": [43, 60, 93, 143, 165, 189, 256, 258, 261, 273, 287, 290, 309, 315, 318, 334, 360, 382], "ζ = 1/4*": [89, 110, 140, 164, 180, 193, 249, 256, 266, 280, 299, 303, 306, 314, 329, 336, 345, 364], "ζ = 3/8*": [128, 143, 145, 162, 205, 208, 251, 261, 263, 280, 294, 302, 308, 312, 322, 324, 360, 368], "ζ = 1/2": [145, 145, 157, 157, 211, 211, 259, 259, 270, 270, 285, 285, 316, 316, 320, 320, 371, 371]}, "(ζ, ζ, 0)": {"ζ = 0": [0, 0, 0, 145, 148, 197, 256, 261, 266, 267, 272, 282, 307, 317, 321, 331, 366, 393], "ζ = 1/6*": [95, 96, 131, 135, 159, 169, 255, 256, 271, 273, 292, 299, 307, 311, 342, 350, 356, 356], "ζ = 1/4*": [89, 110, 140, 164, 180, 193, 249, 256, 266, 280, 299, 303, 306, 314, 329, 336, 345, 364], "ζ = 1/3*": [91, 121, 153, 171, 195, 204, 266, 266, 272, 280, 298, 298, 309, 312, 328, 331, 342, 347], "ζ = 1/2": [145, 145, 157, 157, 211, 211, 259, 259, 270, 270, 285, 285, 316, 316, 320, 320, 371, 371]}, "(0, 0, ζ)": {"ζ = 0": [0, 0, 0, 145, 148, 197, 256, 261, 266, 267, 272, 282, 307, 317, 321, 331, 366, 393], "ζ = 1/8*": [11, 12, 21, 144, 148, 197, 256, 260, 266, 266, 272, 283, 308, 318, 322, 330, 365, 394], "ζ = 1/4*": [21, 22, 39, 139, 146, 199, 256, 259, 265, 265, 271, 284, 309, 319, 324, 327, 363, 396], "ζ = 3/8*": [28, 29, 52, 135, 144, 200, 257, 259, 264, 264, 270, 285, 311, 320, 324, 325, 361, 398], "ζ = 1/2": [30, 32, 56, 133, 143, 200, 257, 259, 263, 264, 270, 285, 312, 321, 322, 326, 360, 399]}}, "density_of_states": {"bin_width_cm-1": 20, "percent_of_modes": [0, 1, 1, 2, 3, 3, 6, 6, 4, 4, 4, 0, 9, 12, 9, 15, 10, 6, 5, 1]}, "mean_frequency_cm-1": 250, "mean_frequency_by_element_cm-1": {"Mn": 225, "S": 262}, "debye_temperature_of_the_mean_frequency_K": 479, "widest_gap_cm-1": 30, "branch_groups": [{"branches": 6, "range_cm-1": [0, 214], "kinetic_energy_percent": {"Mn": 55, "S": 45}}, {"branches": 12, "range_cm-1": [244, 399], "kinetic_energy_percent": {"S": 78, "Mn": 22}}], "zero_point_energy_meV_per_atom": 46.4, "vibrational_free_energy_meV_per_atom": {"50 K": 46, "100 K": 45, "200 K": 33, "298 K": 13, "600 K": -91, "1000 K": -286}, "vibrational_entropy_J_per_K_mol_atoms": {"50 K": 1.4, "100 K": 5.6, "200 K": 15.9, "298 K": 24.1, "600 K": 40.3, "1000 K": 52.8}, "isochoric_heat_capacity_J_per_K_mol_atoms": {"50 K": 3.1, "100 K": 10.1, "200 K": 18.9, "298 K": 21.9, "600 K": 24.1, "1000 K": 24.6}, "isochoric_specific_heat_at_298_K_J_per_g_K": 0.552, "mean_on_site_force_constant_N_per_m": {"Mn": 196, "S": 141}, "rms_displacement_along_one_axis_at_298_K_Å": {"Mn": 0.086, "S": 0.089}, "rms_displacement_along_one_axis_at_0_K_Å": {"Mn": 0.043, "S": 0.049}, "rms_displacement_by_axis_at_298_K_Å": {"Mn": {"c": 0.1, "perpendicular to c": 0.078}, "S": {"c": 0.098, "perpendicular to c": 0.084}}}, "measured": ["Measured on MnS2 (Pa-3): heat capacity 70.1 J/(mol K) (298 K).", "Measured on MnS2 (hauerite (pyrite type), Pa-3): heat capacity 16.77 cal/(mol K) (single crystal, 300 K, calorimetry).", "Measured on MnS2 (Pa-3): standard entropy 99.9 J/(mol K) (298.15 K, evaluated compilation).", "Measured on MnS2 (hauserite, Pa-3): standard entropy 99.9 J/(mol K), or 33.3 J/(K·mol of atoms) (298.15 K).", "Measured on MnS2 (hauerite, Pa-3): standard entropy 99.9 J/(mol K), or 33.3 J/(K·mol of atoms) (298 K)."], "ground_state": {"method": "r²SCAN+rVV10", "program": "dft", "energy_above_hull_meV_per_atom": 0, "magnetic_order": "antiferromagnetic", "kind_of_order_is_decided_in_this_method": false}, "notes_on_the_results": {"notes": ["No Born charges could be had, so the LO–TO splitting is left out near Γ, and the top of each band of modes may be too low. So may the highest frequency, and any gap between the bands may be too wide or not be real.", "At Γ the optical modes are at 145, 148, 197, 256, 261, 266, 267, 272, 282, 307, 317, 321, 331, 366 and 393 cm⁻¹.", "On the zone's boundary, where a wave doubles the cell, the lowest mode at each point is 30 cm⁻¹ at q = (0, 0, 1/2), 76 cm⁻¹ at q = (0, 1/4, 1/2), 77 cm⁻¹ at q = (1/4, 0, 0), 130 cm⁻¹ at q = (1/4, 1/4, 0), 134 cm⁻¹ at q = (1/4, 1/4, 1/2), 134 cm⁻¹ at q = (1/2, 0, 1/2) and 145 cm⁻¹ at q = (1/2, 0, 0). The softest has 52% of its kinetic energy on S and 48% on Mn, and moves the atoms mostly perpendicular to c.", "The displacements are rough, since they rest on long waves that slide layers, chains or molecules past one another.", "The forces are those of its calculated antiferromagnetic order at 0 K.", "The dispersion's lines are in the reciprocal axes of the conventional cell, and run from Γ up to the wave that doubles the cell in which modes are counted, so each point also has the modes that are folded onto it. A point with * is interpolated, which is least sure for the lowest branches, and can make a real mode imaginary. On a superlattice under 10 Å across, a low mode with * can be off by half or more, as one was in our test of HfVGe. The moments make some equivalent directions unlike. Each line is only one of those, and its indices don't say which. Without the LO–TO splitting, its longitudinal modes may be too low at ζ = 0, and any interpolated point is less sure.", "The remaining notes are on the crystal's structure and ground state.", "In its magnetic order, a distortion strains the crystal by up to 0.5% and shifts atoms by up to 0.02 Å, which is averaged out in the structure that is given."]}, "run_times": {"this_property": ["r²SCAN+rVV10 single point, 51 runs (spin-polarised): from 9 s (12 atoms, 240 k-points) to 81 s (24 atoms, 120 k-points) on 16 vCPUs, summing to 32 min.", "PBEsol+U single point, 12 runs (12 atoms, spin-polarised): from 4 s (24 k-points, light settings) to 20 s (40 k-points) on 4 vCPUs (Intel Xeon), summing to 2.1 min.", "PBEsol+U search for the lowest filling of the orbitals, 2 runs (12 atoms, 12 k-points, spin-polarised, light settings): 5 to 14 s each on 4 vCPUs (Intel Xeon).", "PBEsol+U relaxation, 3 runs (12 atoms, spin-polarised): from 19 s (84 k-points, 12 steps) to 93 s (400 k-points, 6 steps) on 16 vCPUs (Intel Xeon), summing to 2.9 min.", "PBEsol+U single point with band energies (12 atoms, 400 k-points, bands at 295 k-points, spin-polarised): 21 s on 16 vCPUs (AMD EPYC).", "phonopy, phonon spectrum and thermal properties from given force constants (6 atoms): 2 s on 4 vCPUs (Intel Xeon).", "phonopy, phonon density of states from given force constants (6 atoms): 1 s on 4 vCPUs (Intel Xeon).", "phonopy, phonon dispersion from given force constants (6 atoms): 2 s on 4 vCPUs (Intel Xeon).", "Together these used 9.5 vCPU-hours."]}}